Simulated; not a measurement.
{"formula": "Ca2RhZn6", "space_group": "P-3m1", "property": "optical response and colour of a metal", "method": {"name": "r²SCAN", "program": "dft", "known_error": "In our tests on 21 metals, its reflectance near 633 nm missed the measured one by 4 percentage points in the median, but by 19 to 28 in copper, TiN and AuAl₂, and in an earlier test by 38 in VN."}, "notes": ["The spectrum is that of independent particles, without local fields or spin–orbit coupling. The free electrons' damping isn't calculated, but taken as 0.1 eV. The transitions between bands are smeared by 0.1 eV, and their lifetimes, which would smooth peaks and dips, are left out.", "A reflectance is a flat surface's at normal incidence, and the colour is that of its mirror reflection in daylight. They and ε are means over polarisations. The film is free-standing and has that mean ε, and the sunlight is AM1.5G. The sphere is far smaller than the wavelength, and a value for a range is a mean over photon energy.", "The lowest plasmon is taken as the first energy at which ε₁ rises through zero with an ε₂ under 2, or under 5 if that zero is sharp. The strongest peak of energy loss can lie far higher. Over 8 eV ε₁ often grazes zero, so the plasmon can be many eV wide, and another zero could have counted. Its energy hasn't been tested against measurement."], "structure": {"cell": {"a": 5.609, "c": 5.896}, "sites": [["Ca", "2d", "1/3", "2/3", 0.1379], ["Rh", "1a", 0, 0, 0], ["Zn", "6i", 0.1733, 0.8267, 0.6685]], "relaxed_in": "r²SCAN", "starting_structure": "a calculated one from the Alexandria database"}, "values": {"unscreened_plasma_energy_of_free_electrons_eV": 4.71, "polarisation_of_plasmon_and_onset": "none, as they are those of the mean ε", "lowest_plasmon_eV": 11.64, "interband_onset_eV": null, "reflectance_percent": {"450 nm": 64, "550 nm": 67, "633 nm": 69, "650 nm": 70}, "permittivity_at_633_nm": {"ε1": -13, "ε2": 18}, "interband_ε2": {"0.5 eV": 89, "0.75 eV": 73, "1 eV": 43, "1.25 eV": 39, "1.5 eV": 28, "2 eV": 17, "3 eV": 9.0, "5 eV": 3.6}, "plasmonic_quality_−ε1/ε2_at_633_nm": 0.71, "colour_CIELAB": {"L*": 86, "a*": 0, "b*": 2, "C*": 2}, "sunlight_absorbed_by_an_opaque_piece_percent": 29, "daylight_through_a_10_nm_film_percent": 25, "width_of_hyperbolic_range_eV": 0.0, "absorption_of_a_small_sphere_in_water_um2_per_um3": {"400 to 700 nm": 18, "700 to 1350 nm": 3.7}, "mean_interband_ε2_from_800_to_2500_nm": 52}, "ground_state": {"method": "r²SCAN", "program": "dft", "energy_above_hull_meV_per_atom": 36, "magnetic_order": "none"}, "notes_on_the_results": {"notes": ["The free electrons' plasma energy is 4.71 eV (4.7 across c and 4.8 along c). With the transitions between bands, the lowest plasmon lies at 11.64 eV, where the mean ε₁ rises through zero and ε₂, with the free electrons' part, is 0.88.", "The mean ε₂ of the transitions between bands is already over 1 at 0.3 eV, the lowest energy that is looked at, so no onset is given. A clear window, in which it stays under 1 just above the plasmon, is looked for only where the plasmon lies under 5 eV.", "At 633 nm, by axis, ε is −10 + 20i across c and −18 + 14i along c. Depending on the polarisation, it reflects 65% across c and 77% along c, a contrast of 13 points by the unrounded values.", "The absorption of a small sphere of it in water has no strong, clear peak between 0.5 and 5 eV, but rises to 137 μm² per μm³ by 5 eV. The sphere's plasmon needs ε₁ near −3.5 and a small ε₂."]}, "run_times": {"this_property": ["r²SCAN single point with independent-particle optics (9 atoms, 486 k-points, 121 bands, k·p interpolation between the k-points): 76 s on 4 vCPUs (AMD EPYC)."]}}